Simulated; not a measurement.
{"formula": "Ca3Zn4Si2", "space_group": "C2/m", "property": "electric field gradients and quadrupole couplings", "method": {"name": "r²SCAN", "program": "dft", "known_error": "In our tests on 74 crystals, 83 quadrupole couplings of various elements lay typically 10% from the measured ones, and within 25% four times in five, though small ones can be far off."}, "notes": ["The gradients are for atoms at rest. Vzz is the tensor's principal value of largest size. A coupling is the size of eQVzz/h, for the isotope's tabulated quadrupole moment Q (Stone, IAEA, INDC(NDS)-0833, 2021). A site's number counts its element's sites in the structure's order."], "caution": "Some of these results are doubtful; see the notes after them.", "structure": {"cell": {"a": 10.939, "b": 4.237, "c": 8.47, "beta": 105.61}, "sites": [["Ca", "2a", 0, 0, 0], ["Ca", "4i", 0.3303, 0, 0.3401], ["Zn", "4i", 0.0496, 0, 0.3826], ["Zn", "4i", 0.2789, 0, 0.9387], ["Si", "4i", 0.3926, 0, 0.7267]], "relaxed_in": "r²SCAN", "starting_structure": "a calculated one from the Alexandria database"}, "values": {"sites": {"Ca1": {"Vzz_1e21_V_per_m2": 0.79, "asymmetry": 0.43, "isotope": "43Ca", "quadrupole_coupling_size_MHz": 0.777, "highest_NQR_line_MHz": 0.163}, "Ca2": {"Vzz_1e21_V_per_m2": 0.39, "asymmetry": 0.64, "isotope": "43Ca", "quadrupole_coupling_size_MHz": 0.384, "highest_NQR_line_MHz": 0.079}, "Zn1": {"Vzz_1e21_V_per_m2": 10.1, "asymmetry": 0.14, "Vzz_axis": "at 89° to its shortest bond (to Si)", "isotope": "67Zn", "quadrupole_coupling_size_MHz": 29.7, "highest_NQR_line_MHz": 8.88}, "Zn2": {"Vzz_1e21_V_per_m2": 9.25, "asymmetry": 0.59, "Vzz_axis": "at 89° to its shortest bond (to Si)", "isotope": "67Zn", "quadrupole_coupling_size_MHz": 27.3, "highest_NQR_line_MHz": 7.73}, "Si": {"Vzz_1e21_V_per_m2": 1.18, "asymmetry": 0.17}}}, "ground_state": {"method": "r²SCAN", "program": "dft", "energy_above_hull_meV_per_atom": 25, "magnetic_order": "none"}, "notes_on_the_results": {"notes": ["At Ca1, Ca2 and Si, a coarser mesh of k-points may change the gradient by up to a quarter, or by 0.04 × 10²¹ V/m² where it is small."]}, "run_times": {"this_property": ["r²SCAN single point with electric field gradients, 2 runs (9 atoms): 20 s (1,152 k-points) and 22 s (2,304 k-points) on 16 vCPUs (AMD EPYC)."]}}